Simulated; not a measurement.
{"material": "amorphous SiO₂/largely crystalline HfO₂ with an oxide layer of 75% Nb and 25% Ca", "family": "dipole layers between amorphous silica and largely crystalline hafnia", "design": {"dopant": "Ca", "codopant": "Nb", "share": 75}, "added_cations_1e14_per_cm2": {"Ca": 1.81, "Nb": 5.44}, "method": "Learned potentials made this structure. NEP89 quenched the two films, and PET-MAD relaxed them, and then, with every mass set to 25 u, melted the middle of the stack at 5000 K, held it at 3200 K for 4.5 ps, cooled it to 1400 K in 9 ps and then to 100 K, and relaxed it. r²SCAN at 500 eV (PAW, Γ point, dipole correction) then relaxed it for up to 12 steps, towards 0.12 eV/Å. Atoms tagged 0 stayed where the potentials put them, and those tagged 2 moved as one body. The undoped stacks' and crystalline oxides' values were calculated beforehand in the DFT code, with the same PAW files. A threshold shift is the vacuum step of a blank, which is the same stack with a layer of HfO₂, less this stack's.", "check_against_measurements": "This method missed its check: for six elements, differences between mean shifts were 0.32 V off, where 0.25 was allowed and predicting no change gives 0.44. That supports a large change's direction, and not its size. The other quantities are unchecked. No measured shift was compared for Ca. No measured shift was compared for Nb.", "limits": "There is no silicon channel, gate metal or fixed charge, and the layer was put at the interface by hand. The potentials have no explicit long-range electrostatics. PET-MAD's energies favour large dipoles more than r²SCAN's do, so it probably exaggerates differences between layers. The slab's free faces can set its gap. The melt's height is fixed by an assumed volume for each oxide, which the added thickness mostly repeats.", "note": "This is one small glass. Its step scatters from glass to glass by 0.6 to 1.2 V, depending on the layer, so only the mean of many is a prediction. A state's shares are as the DFT code divides it among the atoms, and another division would give other shares.", "zero_of_the_shifts": "The blank only adds HfO₂ to HfO₂, which should shift nothing, yet its vacuum step lies 0.26 ± 0.05 V from that of the stack with no layer, for an unknown cause. So the zero of these shifts is unsure by about that much, and those from the blank were mostly more negative than the measured ones.", "threshold_shift_of_all_cells_V": {"mean": -0.289, "standard_error": 0.073, "cells": 126, "mean_from_the_stack_with_no_layer": -0.029}, "r2SCAN": {"vacuum_step_hafnia_less_silica_eV": -1.367, "slab_gap_eV": 3.58, "highest_filled_state_shares": {"Si": 0.0, "O": 0.94, "Hf": 0.02, "Nb": 0.03, "Ca": 0.0}, "lowest_empty_state_shares": {"Si": 0.01, "O": 0.34, "Hf": 0.02, "Nb": 0.64, "Ca": 0.0}, "threshold_shift_V": -0.141, "largest_force_left_eV_per_angstrom": 0.182, "dopants": {"Ca": {"effective_coordination_number": 5.88, "oxygen_bond_angstrom": 2.375, "share_of_its_oxygens_on_Si": 0.4, "share_of_its_oxygens_on_Hf": 0.2}, "Nb": {"effective_coordination_number": 4.66, "oxygen_bond_angstrom": 1.92, "share_of_its_oxygens_on_Si": 0.27, "share_of_its_oxygens_on_Hf": 0.54}}, "Si_O_Si_bridges": 44, "oxygens_on_one_Si": 8, "O_O_bonds": 0}, "structure_from_the_learned_potentials": {"cell_angstrom": [10.5, 10.5, 30.0], "elements": "Si O O O O O O Si O Si O O Si O Si Si O O O O O O O Si O Si Si Si O Si O O Si O Si O O O Si Si O O O O O O Si Si O O O O O O Si Si O O O O O Si Si O O O O Si O Si O Si O Hf Hf O Hf Hf Hf O O Hf Hf O O Hf Hf O Hf O O O O O O O Hf O Hf Hf O O O Hf O O O O O O Hf O O Hf O O O Hf O O O Hf O O O Hf O Hf O O O O O O O Hf Hf O Hf Hf O O O O O O O Nb O O O O O O O O Nb O Nb O Nb Ca O O O Ca O Nb Nb", "tags": "0001010101010001011001101010100111000001011010011110001100101100101111101222212122212212112121222111122122112211111112222221122111212121122121111111111111111111111111111", "positions_angstrom": [[4.192, 7.309, 6.507], [10.113, 2.678, 7.183], [5.676, 0.878, 5.385], [3.781, 6.693, 12.99], [7.445, 2.252, 6.89], [7.109, 0.087, 10.931], [2.158, 2.069, 6.661], [5.619, 9.978, 11.143], [2.629, 6.923, 6.279], [1.061, 2.648, 12.512], [1.363, 6.406, 8.607], [2.396, 7.397, 10.796], [7.486, 5.762, 8.841], [6.693, 7.176, 8.728], [5.198, 10.013, 6.204], [7.757, 1.552, 10.479], [8.448, 8.192, 6.64], [7.535, 5.503, 10.452], [8.4, 7.887, 11.074], [10.499, 6.681, 6.24], [5.989, 3.708, 5.517], [2.791, 4.895, 11.818], [0.106, 8.398, 9.67], [3.377, 1.341, 7.457], [6.219, 1.242, 14.56], [1.363, 6.176, 6.98], [9.51, 0.678, 12.524], [5.959, 2.256, 6.267], [4.693, 0.645, 10.552], [1.162, 3.162, 7.343], [6.44, 9.789, 7.225], [8.868, 5.845, 12.718], [1.01, 7.1, 9.997], [9.764, 10.086, 11.356], [8.837, 1.728, 7.487], [5.156, 6.067, 6.147], [8.263, 9.516, 9.043], [6.666, 4.734, 7.887], [5.213, 7.354, 9.345], [10.369, 5.363, 12.308], [4.788, 8.552, 5.601], [6.494, 2.578, 10.49], [4.647, 6.178, 10.308], [4.737, 2.256, 7.367], [5.254, 9.963, 12.783], [1.644, 3.34, 8.898], [6.424, 5.077, 6.293], [4.914, 0.869, 13.654], [8.66, 1.853, 11.784], [3.918, 3.08, 10.232], [10.467, 3.781, 12.115], [8.926, 6.031, 8.158], [8.643, 1.626, 9.095], [3.774, 10.405, 6.873], [4.999, 2.182, 10.987], [7.735, 6.56, 11.729], [4.245, 7.67, 8.104], [7.83, 5.786, 5.792], [5.319, 8.612, 10.394], [1.404, 4.589, 6.656], [0.618, 7.43, 17.281], [9.22, 8.999, 10.27], [8.938, 6.659, 6.647], [8.978, 0.225, 6.875], [0.32, 1.358, 13.153], [2.813, 1.052, 8.954], [0.155, 6.088, 10.907], [2.497, 2.375, 9.855], [1.721, 1.995, 11.188], [3.454, 6.309, 11.418], [6.642, 7.006, 12.795], [8.029, 9.513, 7.433], [6.14, 9.469, 19.0], [9.578, 1.534, 24.189], [4.33, 9.367, 23.088], [0.831, 7.928, 24.612], [6.079, 1.532, 24.189], [0.663, 3.349, 19.104], [9.578, 6.783, 24.188], [4.369, 9.597, 20.88], [2.58, 8.251, 22.795], [7.828, 9.37, 23.091], [2.579, 6.78, 24.185], [5.999, 1.72, 18.647], [0.825, 5.488, 24.554], [0.829, 4.117, 23.086], [9.424, 5.666, 20.58], [7.824, 5.49, 24.561], [2.61, 0.382, 20.537], [0.773, 9.672, 20.941], [7.83, 2.682, 24.615], [7.024, 9.061, 15.511], [6.079, 3.003, 22.799], [9.553, 7.102, 19.163], [7.83, 7.931, 24.615], [4.328, 7.928, 24.614], [7.827, 4.12, 23.089], [0.616, 4.351, 20.867], [7.812, 8.278, 19.262], [6.105, 0.484, 20.377], [7.854, 9.636, 20.907], [2.579, 3.0, 22.794], [4.327, 2.679, 24.613], [4.357, 8.352, 19.082], [7.824, 0.241, 24.563], [9.567, 0.281, 22.604], [9.542, 9.569, 18.95], [4.492, 4.804, 17.504], [0.831, 2.679, 24.613], [2.574, 0.276, 22.603], [2.726, 5.725, 20.446], [7.683, 6.958, 20.743], [4.338, 6.913, 20.674], [4.468, 3.077, 19.035], [1.084, 1.665, 20.265], [0.883, 5.836, 13.511], [2.807, 6.655, 15.452], [0.829, 9.367, 23.087], [9.577, 8.255, 22.8], [6.074, 0.28, 22.603], [0.825, 0.238, 24.556], [4.329, 4.118, 23.086], [2.575, 5.526, 22.602], [3.361, 1.715, 17.827], [4.42, 4.337, 20.901], [6.079, 6.78, 24.188], [6.073, 5.529, 22.602], [6.083, 5.637, 20.53], [9.707, 1.96, 18.732], [4.172, 9.153, 17.078], [4.329, 0.237, 24.559], [6.308, 4.214, 19.058], [6.08, 8.253, 22.8], [1.514, 10.359, 16.556], [9.566, 5.53, 22.602], [7.794, 2.652, 18.384], [9.61, 0.542, 20.346], [9.578, 3.004, 22.8], [2.579, 1.531, 24.186], [0.77, 8.352, 19.151], [4.328, 5.486, 24.558], [5.911, 6.242, 15.606], [7.853, 4.465, 21.043], [9.416, 4.539, 18.792], [2.534, 9.476, 19.07], [7.449, 4.054, 16.837], [3.767, 0.494, 14.714], [3.197, 0.22, 16.627], [1.0, 4.718, 17.365], [7.989, 1.195, 16.854], [8.781, 0.053, 13.839], [2.948, 6.778, 18.53], [3.062, 4.25, 15.49], [9.63, 5.787, 15.534], [7.838, 1.617, 20.34], [7.984, 6.789, 17.306], [2.608, 5.171, 13.838], [4.246, 1.63, 20.493], [6.388, 5.531, 17.213], [2.059, 3.302, 13.565], [2.756, 5.504, 16.903], [7.946, 6.952, 14.72], [5.969, 6.893, 18.754], [1.082, 6.905, 20.52], [2.608, 4.062, 19.173], [4.921, 7.955, 14.444], [4.797, 2.119, 12.619], [9.894, 6.03, 17.26], [7.606, 0.259, 15.325]]}, "structure_after_r2SCAN": {"cell_angstrom": [10.5, 10.5, 30.0], "elements": "Si O O O O O O Si O Si O O Si O Si Si O O O O O O O Si O Si Si Si O Si O O Si O Si O O O Si Si O O O O O O Si Si O O O O O O Si Si O O O O O Si Si O O O O Si O Si O Si O Hf Hf O Hf Hf Hf O O Hf Hf O O Hf Hf O Hf O O O O O O O Hf O Hf Hf O O O Hf O O O O O O Hf O O Hf O O O Hf O O O Hf O O O Hf O Hf O O O O O O O Hf Hf O Hf Hf O O O O O O O Nb O O O O O O O O Nb O Nb O Nb Ca O O O Ca O Nb Nb", "tags": "0001010101010001011001101010100111000001011010011110001100101100101111101222212122212212112121222111122122112211111112222221122111212121122121111111111111111111111111111", "positions_angstrom": [[4.192, 7.309, 6.507], [10.113, 2.678, 7.183], [5.676, 0.878, 5.385], [3.944, 6.572, 12.838], [7.445, 2.252, 6.89], [7.102, 0.045, 10.946], [2.158, 2.069, 6.661], [5.626, 9.911, 11.196], [2.629, 6.923, 6.279], [1.017, 2.603, 12.492], [1.363, 6.406, 8.607], [2.462, 7.388, 10.757], [7.486, 5.762, 8.841], [6.693, 7.176, 8.728], [5.198, 10.013, 6.204], [7.731, 1.516, 10.467], [8.448, 8.192, 6.64], [7.576, 5.477, 10.441], [8.478, 7.866, 11.029], [10.499, 6.681, 6.24], [5.989, 3.708, 5.517], [2.827, 4.827, 11.673], [0.163, 8.414, 9.622], [3.377, 1.341, 7.457], [6.194, 0.985, 14.716], [1.363, 6.176, 6.98], [9.508, 0.644, 12.44], [5.959, 2.256, 6.267], [4.66, 0.549, 10.61], [1.162, 3.162, 7.343], [6.44, 9.789, 7.225], [8.999, 5.843, 12.652], [1.058, 7.124, 9.98], [9.821, 10.112, 11.247], [8.837, 1.728, 7.487], [5.156, 6.067, 6.147], [8.263, 9.516, 9.043], [6.666, 4.734, 7.887], [5.213, 7.354, 9.345], [10.499, 5.352, 12.263], [4.788, 8.552, 5.601], [6.446, 2.509, 10.525], [4.676, 6.09, 10.192], [4.737, 2.256, 7.367], [5.285, 9.854, 12.833], [1.644, 3.34, 8.898], [6.424, 5.077, 6.293], [4.907, 0.717, 13.749], [8.657, 1.839, 11.749], [3.908, 2.992, 10.307], [10.48, 3.766, 12.061], [8.926, 6.031, 8.158], [8.643, 1.626, 9.095], [3.774, 10.405, 6.873], [4.972, 2.078, 11.063], [7.838, 6.536, 11.691], [4.245, 7.67, 8.104], [7.83, 5.786, 5.792], [5.322, 8.543, 10.45], [1.404, 4.589, 6.656], [1.089, 6.95, 16.791], [9.268, 8.989, 10.217], [8.938, 6.659, 6.647], [8.978, 0.225, 6.875], [0.27, 1.328, 13.157], [2.813, 1.052, 8.954], [0.222, 6.081, 10.856], [2.478, 2.358, 9.866], [1.67, 1.939, 11.171], [3.503, 6.246, 11.302], [6.782, 6.971, 12.788], [8.029, 9.513, 7.433], [6.686, 9.064, 18.586], [10.169, 1.218, 23.772], [4.921, 9.051, 22.671], [1.422, 7.612, 24.196], [6.67, 1.216, 23.773], [1.229, 2.97, 18.756], [10.169, 6.467, 23.771], [4.951, 9.254, 20.475], [3.171, 7.935, 22.379], [8.419, 9.054, 22.674], [3.17, 6.464, 23.768], [6.493, 1.337, 18.29], [1.417, 5.172, 24.138], [1.42, 3.801, 22.67], [10.01, 5.363, 20.173], [8.415, 5.174, 24.145], [3.197, 0.082, 20.066], [1.345, 9.365, 20.453], [8.421, 2.366, 24.198], [7.317, 8.734, 15.442], [6.67, 2.687, 22.383], [10.138, 6.782, 18.749], [8.421, 7.616, 24.199], [4.919, 7.613, 24.197], [8.419, 3.804, 22.673], [1.258, 4.099, 20.46], [8.39, 7.925, 18.834], [6.665, 0.092, 20.0], [8.428, 9.284, 20.5], [3.17, 2.684, 22.378], [4.918, 2.363, 24.197], [4.951, 7.918, 18.739], [8.415, -0.075, 24.147], [10.158, -0.035, 22.188], [10.02, 9.253, 18.502], [5.099, 4.112, 17.132], [1.422, 2.363, 24.196], [3.166, -0.04, 22.186], [3.255, 5.41, 20.022], [8.258, 6.621, 20.323], [4.897, 6.576, 20.323], [5.044, 2.695, 18.819], [1.616, 1.369, 20.007], [1.083, 5.846, 13.378], [3.157, 6.238, 15.277], [1.421, 9.051, 22.67], [10.169, 7.939, 22.383], [6.665, -0.036, 22.187], [1.417, -0.078, 24.14], [4.92, 3.802, 22.67], [3.167, 5.21, 22.186], [3.615, 1.06, 17.972], [4.99, 3.999, 20.494], [6.67, 6.464, 23.772], [6.664, 5.213, 22.185], [6.676, 5.295, 20.148], [10.287, 1.592, 18.371], [4.617, 8.746, 16.622], [4.92, -0.078, 24.142], [6.898, 3.806, 18.754], [6.671, 7.937, 22.384], [1.712, 9.579, 16.751], [10.158, 5.214, 22.186], [8.35, 2.272, 18.086], [10.192, 0.186, 19.969], [10.17, 2.688, 22.383], [3.17, 1.215, 23.77], [1.265, 8.122, 18.48], [4.92, 5.171, 24.141], [6.311, 5.846, 15.387], [8.461, 4.146, 20.64], [9.985, 4.158, 18.456], [3.186, 9.036, 18.69], [8.036, 3.639, 16.51], [3.722, 0.32, 14.789], [3.393, -0.349, 16.633], [1.524, 4.208, 16.946], [8.484, 0.8, 16.62], [8.74, -0.128, 13.634], [3.696, 6.292, 18.046], [3.704, 3.929, 15.055], [9.955, 5.267, 15.198], [8.388, 1.258, 19.966], [8.501, 6.374, 16.989], [2.796, 5.042, 13.667], [4.88, 1.29, 20.294], [6.896, 5.045, 16.901], [2.018, 3.253, 13.541], [3.353, 4.887, 16.632], [8.302, 6.768, 14.624], [6.493, 6.448, 18.374], [1.763, 6.666, 19.898], [3.18, 3.713, 18.716], [5.192, 7.618, 14.38], [4.81, 1.974, 12.708], [10.384, 5.55, 16.868], [7.708, -0.027, 15.207]]}, "run_times": ["melt and quench of 2 cells with the learned potential PET-MAD, 64 runs (169 atoms): 3,051 to 6,367 s each on 4 vCPUs (AMD EPYC).", "r²SCAN relaxation, 128 runs (169 atoms): 98 to 828 s each on 16 vCPUs (AMD EPYC, Intel Xeon).", "HSE06 single point, 3 runs (169 atoms): 492 to 898 s each on 16 vCPUs (AMD EPYC, Intel Xeon)."]}